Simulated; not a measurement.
{"formula": "CaIrSi2", "space_group": "Cmcm", "property": "electric field gradients and quadrupole couplings", "method": {"name": "r²SCAN", "program": "dft", "known_error": "These runs use's own PAW data, which differ from the ground state's."}, "notes": ["The gradients are for atoms at rest. Vzz is the tensor's principal value of largest size. A coupling is the size of eQVzz/h, for the isotope's tabulated quadrupole moment Q (Stone, IAEA, INDC(NDS)-0833, 2021).", "Spin–orbit coupling is left out, which can move the gradients at and beside Ir. In our tests it moved some heavy elements' by next to nothing, and Bi's in Bi₂Se₃ by over half."], "caution": "Some of these results are doubtful; see the notes after them.", "values": {"sites": {"Ca": {"Vzz_1e21_V_per_m2": -3.35, "asymmetry": 0.74, "isotope": "43Ca", "quadrupole_coupling_size_MHz": 3.3, "highest_NQR_line_MHz": 0.666}, "Ir": {"Vzz_1e21_V_per_m2": 15.2, "asymmetry": 0.91, "Vzz_axis": "along b", "isotope": "191Ir", "quadrupole_coupling_size_MHz": 301, "highest_NQR_line_MHz": 170}, "Si": {"Vzz_1e21_V_per_m2": 4.09, "asymmetry": 0.28}}}, "structure": {"cell": {"a": 3.989, "b": 10.813, "c": 6.76}, "sites": [["Ca", "4c", 0, 0.0604, 0.25], ["Ir", "4c", 0, 0.7875, 0.25], ["Si", "8f", 0, 0.3331, 0.0538]], "relaxed_in": "r²SCAN", "starting_structure": "a calculated one from the Alexandria database"}, "ground_state": {"method": "r²SCAN", "program": "dft", "energy_above_hull_meV_per_atom": 75, "magnetic_order": "none"}, "notes_on_the_results": {"notes": ["By Löwdin's projections in the DFT code, Ir's d orbitals hold 8.14 electrons, and dxy + dx²−y² − (dxz + dyz)/2 − dz² is −0.13, with z along the axis of Vzz. These counts move charge from anions to cations, so they compare only between sites with like neighbours, and to about 0.03 electron. A positive imbalance makes Vzz more positive, but uneven p orbitals, which aren't counted, often outweigh it.", "The gradient at Ir is less sure than the known error says.", "At Ca and Si, a coarser mesh of k-points may change the gradient by up to a quarter, or by 0.04 × 10²¹ V/m² where it is small.", "Where the asymmetry is near 1, Vzz's sign and axis say little.", "The remaining notes are on the crystal's structure and ground state.", "Another structure of this formula, one from OQMD in space group Cmcm too but with its atoms arranged differently, lies 56 meV per atom below the crystal."]}, "run_times": {"this_property": ["r²SCAN single point with electric field gradients (8 atoms, 2,700 k-points): 1.7 min on 4 vCPUs (Intel Xeon).", "r²SCAN single point with electric field gradients on a coarser k-mesh as a check (8 atoms, 1,344 k-points): 42 s on 4 vCPUs (Intel Xeon).", "r²SCAN single point (8 atoms, 600 k-points): 40 s on 4 vCPUs (Intel Xeon).", "Together these used 12 vCPU-minutes."]}}